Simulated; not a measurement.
{"formula": "Mg2SiO4", "space_group": "Pnma", "property": "the elastic constants, and the bulk, shear and Young's moduli", "method": {"name": "small strains, starting from the crystal as relaxed in LDA", "program": "our DFT code", "run_in": "LDA", "as_run": ["Our DFT code strained the relaxed crystal, in LDA."], "in_general": "The cell is strained slightly along each independent direction, its atoms are relaxed, and the elastic constants are read from the stresses, in the ground state's own method and magnetic order. The moduli are Hill's means for a dense polycrystal at 0 K. They say how a perfect crystal gives at first, and nothing of when it yields or breaks. Our DFT code, VASP or ABINIT gives the forces and stresses, and our own scripts fit the constants to them. Outside our DFT code they also relax the atoms, and they correct VASP's stress for its cutoff."}, "notes": ["Our DFT code strained the relaxed crystal, in LDA."], "values": {"bulk_modulus_in_GPa": 137, "shear_modulus_in_GPa": 83, "Young's_modulus_in_GPa": 208}, "structure": {"cell": {"a": 10.059, "b": 5.907, "c": 4.714}, "sites": [["Mg", "4a", 0, 0, 0], ["Mg", "4c", 0.2236, 0.25, 0.4913], ["Si", "4c", 0.4059, 0.25, 0.9273], ["O", "4c", 0.0545, 0.25, 0.722], ["O", "4c", 0.4083, 0.25, 0.2693], ["O", "8d", 0.1637, 0.5311, 0.2754]], "relaxed_in": "LDA", "starting_structure": "a measured one from the Crystallography Open Database"}, "notes_on_the_results": {"notes": ["Elastic constants in GPa (atoms relaxed under strains of about 1%, x along a and y in the plane of a and b): C₁₁ = 209, C₁₂ = 77.5, C₁₃ = 76.1, C₂₂ = 243, C₂₃ = 77.4, C₃₃ = 338, C₄₄ = 82.8, C₅₅ = 84.9, C₆₆ = 70.4.", "A polycrystal, by Hill's mean: bulk modulus 137 GPa, shear modulus 83.5 GPa, Young's modulus 208 GPa, Poisson's ratio 0.25."]}, "run_times": {"this_calculation": ["Our DFT code, LDA relaxation in a fixed cell for the elastic constants, 7 runs (28 atoms, 90 k-points): from 7 s (3 steps) to 22 s (6 steps) on 16 vCPUs (AMD EPYC), summing to 1.9 min."]}}